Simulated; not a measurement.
{"formula": "Y2VIr4Ge3", "space_group": "P-4m2", "property": "electric field gradients and quadrupole couplings", "method": {"name": "r²SCAN", "program": "dft", "known_error": "These runs use the DFT code's usual PAW data, as the ground state did."}, "notes": ["The gradients are for atoms at rest. Vzz is the tensor's principal value of largest size. A coupling is the size of eQVzz/h, for the isotope's tabulated quadrupole moment Q (Stone, IAEA, INDC(NDS)-0833, 2021). A site's number counts its element's sites in the structure's order.", "Spin–orbit coupling is left out, which can move the gradients at and beside Ir. In our tests it moved some heavy elements' by next to nothing, and Bi's in Bi₂Se₃ by over half.", "The gradients are those of the magnetic state, whose order, uneven filling of the orbitals or slight distortion can give a site a gradient or an asymmetry that the structure's symmetry forbids. Where it makes a site's atoms differ, the largest is given. An NQR line leaves out the hyperfine field of that order, which would split it.", "The remaining notes are on the crystal's structure and ground state.", "r²SCAN can give a metal moments that are too large, or that the real one lacks, and can choose the wrong order."], "caution": "Some of these results are doubtful; see the notes after them.", "structure": {"cell": {"a": 4.106, "c": 10.457}, "sites": [["Y", "2g", 0, 0.5, 0.2561], ["V", "1a", 0, 0, 0], ["Ir", "1c", 0.5, 0.5, 0.5], ["Ir", "1d", 0, 0, 0.5], ["Ir", "2g", 0, 0.5, 0.8645], ["Ge", "1b", 0.5, 0.5, 0], ["Ge", "2g", 0, 0.5, 0.6318]], "relaxed_in": "r²SCAN", "starting_structure": "a calculated one from the Alexandria database"}, "values": {"sites": {"Y": {"Vzz_1e21_V_per_m2": 2.97, "asymmetry": 0.7}, "V": {"Vzz_1e21_V_per_m2": -1.1, "asymmetry": 0.0, "isotope": "51V", "quadrupole_coupling_size_MHz": 1.38, "highest_NQR_line_MHz": 0.296}, "Ir1": {"Vzz_1e21_V_per_m2": 16.2, "asymmetry": 0.0, "Vzz_axis": "along c", "isotope": "191Ir", "quadrupole_coupling_size_MHz": 319, "highest_NQR_line_MHz": 159}, "Ir2": {"Vzz_1e21_V_per_m2": 14.6, "asymmetry": 0.0, "Vzz_axis": "along c", "isotope": "191Ir", "quadrupole_coupling_size_MHz": 288, "highest_NQR_line_MHz": 144}, "Ir3": {"Vzz_1e21_V_per_m2": 21.2, "asymmetry": 0.11, "Vzz_axis": "at right angles to c", "isotope": "191Ir", "quadrupole_coupling_size_MHz": 418, "highest_NQR_line_MHz": 209}, "Ge1": {"Vzz_1e21_V_per_m2": -0.04}, "Ge2": {"Vzz_1e21_V_per_m2": -5.78, "asymmetry": 0.11, "isotope": "73Ge", "quadrupole_coupling_size_MHz": 27.4, "highest_NQR_line_MHz": 4.56}}}, "ground_state": {"method": "r²SCAN", "program": "dft", "energy_above_hull_meV_per_atom": 56, "magnetic_order": "antiferromagnetic", "kind_of_order_is_decided_in_this_method": false}, "notes_on_the_results": {"notes": ["By Löwdin's projections in the DFT code, Ir1's d orbitals hold 8.11 electrons, and dxy + dx²−y² − (dxz + dyz)/2 − dz² is −0.15, with z along the axis of Vzz; Ir2's d orbitals hold 8.11 electrons, and dxy + dx²−y² − (dxz + dyz)/2 − dz² is −0.13, with z along the axis of Vzz; Ir3's d orbitals hold 8.10 electrons, and dxy + dx²−y² − (dxz + dyz)/2 − dz² is 0.00, with z along the axis of Vzz. These counts move charge from anions to cations, so they compare only between sites with like neighbours, and to about 0.03 electron. A positive imbalance makes Vzz more positive, but uneven p orbitals, which aren't counted, often outweigh it.", "The gradient at Ir1, Ir2 and Ir3 is less sure than the known error says.", "At Y, V, Ge1 and Ge2, a coarser mesh of k-points may change the gradient by up to a quarter, or by 0.04 × 10²¹ V/m² where it is small.", "At Ge1 the asymmetry comes out as 0.00, and 73Ge's coupling and highest NQR line as 0.179 and 0.03 MHz. Only Vzz is given as a value, and it shows only that the gradient is near zero, since in a metal so small a one may be mostly the k-mesh's noise.", "The remaining notes are on the crystal's structure and ground state.", "The magnetic order is undecided, since the lowest states are too close to rank with confidence."]}, "run_times": {"this_property": ["r²SCAN single point with electric field gradients (20 atoms, 512 k-points, spin-polarised): 4.9 min on 16 vCPUs (Intel Xeon).", "r²SCAN single point with electric field gradients on a coarser k-mesh as a check (20 atoms, 288 k-points, spin-polarised): 8.0 min on 4 vCPUs (Intel Xeon).", "r²SCAN single point (20 atoms, 288 k-points, spin-polarised): 93 s on 16 vCPUs (Intel Xeon).", "Together these used 2.3 vCPU-hours."]}}